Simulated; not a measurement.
{"step": "MoOCl4* + Si* → MoOCl3* + SiCl*", "covered_by": "Si*, 12 in the cell, or 10.7 a nm²", "face": "Mo(110)", "about": "Part of a network of reactions for the thermal atomic layer deposition of Mo on itself. The slab was cut from the crystal at rev-vdW-DF2's lattice (a = 3.149 Å), and is 6.7 Å thick, with its lowest 50% of atoms held. In rev-vdW-DF2's tests of this slab with Cl, CO and an adatom, a finer k-mesh than the energies' moved an energy of adsorption by up to 0.03 eV (1.5%), a wider cell (where the site was the same) by 0.02 eV (0.8%), and more held layers by 0.02 eV (0.9%), where the percentages are of those energies' mean size. ", "method": "Plane-wave PAW DFT in our DFT code. rev-vdW-DF2 made the structures and vibrations, from starts that learned potentials proposed, and r²SCAN+rVV10, optB88-vdW and RPBE are single points on those structures. optB88-vdW is close kin to rev-vdW-DF2, so their agreement shows little. RPBE has no dispersion, so it binds large fragments too weakly, to the slab and to each other. A star marks what is adsorbed. Energies are electronic, with no zero-point energy unless they say so. PET-MAD ran with D3 dispersion. The slab is Mo64, with its lowest 32 atoms held, in a cell of 1.12 nm² by 27.5 Å, with a dipole correction. Its k-mesh is 2×2 shifted for structures and 3×3 for energies, which are extrapolated from a Gaussian smearing of 0.2 eV. Each energy had a search for lower electronic states. rev-vdW-DF2's also tested for a magnet, and the other methods have spin only where it found one. In a bond or a structure the slab's atoms are marked (s) and the layer's (l), and z is from the slab's highest atom under the layer alone. Atoms count as bonded within 1.22 times the sum of their covalent radii plus 0.1 Å, and hollows of different stacking aren't told apart. Wavenumbers are with the slab held still, so by the reduced mass the stretch of a bond to one of its atoms is too low, by up to about half where that atom is much the lighter. The layer is held still too, so the stretch of a heavy atom's bond to one of its light atoms can be several times too low. The layer serves as the surface. Its atoms stay near their places in the lowest arrangement found in which all touch the slab, and none of the slab's moves by over about 1.8 Å. Each energy is taken against that layer alone. Whatever the equation names is added to the whole layer. Whether such a layer would form, or last at a process's temperature, isn't tested here. Each reactant and product is at its lowest found, in a cell of its own with the whole layer.", "the_layer_alone_in_rev-vdW-DF2": {"copies_by_their_bonds": {"Si to 4 Mo": 8, "Si to 3 Mo": 4}, "contacts_of_bonding_length_between_copies": {"Si–Si": 12}}, "search": "The learned potential PET-MAD began 36 scans and 80 guesses with the bonds half made, and refined the lowest. DFT tried 1 of its lowest paths, and a lower one may exist. Moves between sites are taken to be faster than the step.", "known_errors": ["Against 15 barriers of small molecules on Ru, Rh, Ir and NiAl, derived from measurements (three are those of functionals that match molecular beams, one of them RPBE), the mean absolute error was 0.41 eV (46% of the mean size) in rev-vdW-DF2, 0.50 (55%) in r²SCAN+rVV10, 0.35 (39%) in optB88-vdW and 0.16 (18%) in RPBE. On average rev-vdW-DF2 put the 7 from the gas 0.56 eV (77%) too low, the 5 splittings on the surface 0.29 eV (31%) too low and the 3 recombinations 0.28 eV (22%) too high. In rev-vdW-DF2, 29 differences between them of over 0.2 eV (0.87 on average) were 58% off, and 86% had the right sign. So rev-vdW-DF2 missed our pass mark (0.2 eV and 25%, with differences under 50% off and 85% right in sign). RPBE met it. Trends between faces are barely tested. No measured case had a halogen, a precursor or a large ligand, or was on Mo or a silicide.", "In all 26 whole reactions that were checked against tabulated enthalpies (of metal halides, carbonyls and RuO₄), all four methods put the way from the gaseous precursor to the film too far uphill, by a mean 1.6 to 1.9 eV a molecule (47% to 57% of the mean size). Their spread doesn't show this error, and how it's shared among the steps is unknown.", "That check is of clean faces. Among spectators only two values were checked, water's binding among O on Ru and CO's barrier to burning among O on Rh (with 0.44 of a layer, against the measured 0.5), and the mean absolute error was 0.18 eV (20% of the mean size) in rev-vdW-DF2, 0.33 (37%) in r²SCAN+rVV10, 0.18 (21%) in optB88-vdW and 0.27 (30%) in RPBE. These are too few for a pass.", "A lower arrangement may exist. A fragment that is no step's reactant has seldom had such a start.", "Of 161 random states and tops on covered faces, a search twice as long from another seed found one lower by over 0.1 eV for 29 (18%), by 1.12 eV at most, and only a higher one for 25. It found one for 1 of the 2 that had none.", "In 14 random cases with no spin in the narrower cells, VASP's r²SCAN+rVV10 gave the saddles' heights over their two ends within 0.008 eV of this program's on average (1.0% of their mean size), and 0.04 eV at worst."], "outcome": "On the lowest proposed path DFT couldn't converge this step's saddle, so the barrier is only an estimate, which may be too high or too low. The top is no stationary point: DFT relaxed it with its reacting coordinates held where PET-MAD's path was highest, and with springs on any other bond within the adsorbate that was about to part. ", "in_rev-vdW-DF2": {"apart": {"MoOCl4*": "Mo to 1 Si; Cl to 1 Si; O to 1 Si", "Si*": "Si to 3 Mo and 2 Si", "MoOCl3*": "Mo to 3 Mo and 3 Si; Cl to 1 Si (×2); O to 2 Mo and 1 Si"}, "at_the_top": {"bonds_to_the_slab_Å": {"Mo1–Si(l)": [2.7], "Cl5–Si(l)": [2.38], "O6–Si(l)": [1.65], "Si7–Si(l)": [2.32, 2.35, 2.5]}, "own_bonds_Å": {"Mo1–Cl2": 2.3, "Mo1–Cl4": 2.3, "Mo1–Cl5": 2.36, "Mo1–O6": 1.93, "Cl3–Si7": 2.1}, "bader_charge_e": -1.11, "bader_charges_e": {"Mo1": 1.69, "Cl2": -0.5, "Cl3": -0.7, "Cl4": -0.47, "Cl5": -0.54, "O6": -1.33, "Si7": 0.75}, "work_function_eV": {"the_layer_alone": 5.19, "with_it": 5.5}, "moment_of_the_cell_μB": 1.67, "wavenumbers_cm-1": "71i 35 42 49 66 71 96 106 116 139 162 169 210 274 278 303 335 361 394 484 676", "structure_Å": "Mo1 0.00 0.00 4.48; Cl2 -2.20 0.24 5.13; Cl3 -0.30 3.22 5.16; Cl4 1.06 -0.03 6.52; Cl5 0.14 -2.33 4.14; O6 1.54 0.28 3.35; Si7 -1.09 3.93 3.35; Si(l) -1.16 -0.12 2.04; Si(l) 0.41 -2.86 1.83; Si(l) 2.06 -0.10 1.83; Si(l) -2.94 5.07 2.11; Si(l) -1.46 2.26 1.78; Si(l) 0.40 4.91 1.81"}}, "notes": ["The equation's Si* is a further atom on the whole layer, which is often bound more weakly than the layer's own, and its coverage isn't the layer's. Handing the same piece to the layer's own atoms is another step, the plain splitting."], "doubts": ["Some of these results are doubtful; see the notes after them."], "notes_on_the_results": {"doubts": ["MoOCl4* moves an atom of the slab or the layer by 0.83 Å, so it doesn't simply lie on the face as that was cut.", "In rev-vdW-DF2 2 of 6 starts of MoOCl4* didn't stay as they were. The lowest of those became MoOCl2* + 2 Cl*, 0.93 eV below the given state, which may be short-lived.", "On PET-MAD 23 of 112 starts of MoOCl4* broke up, so it may split as it lands. Its state is only the lowest that stayed whole.", "In MoOCl4* one Mo–Cl bond is 2.85 Å, against another's 2.26, so that ligand has nearly left.", "In rev-vdW-DF2 2 of 4 starts of MoOCl4* on the clean face didn't stay as they were. The lowest of those became MoOCl2* + 2 Cl*, 1.17 eV below the given state, which may be short-lived.", "On PET-MAD 63 of 64 starts of MoOCl4* on the clean face broke up, so it may split as it lands. Its state is only the lowest that stayed whole.", "In rev-vdW-DF2 1 of 5 starts of Si* didn't stay as they were. The lowest of those moved an atom of the surface by 1.9 Å, 0.33 eV above the given state.", "MoOCl3* moves an atom of the slab or the layer by 0.96 Å, so it doesn't simply lie on the face as that was cut.", "In rev-vdW-DF2 1 of 5 starts of MoOCl3* on the clean face didn't stay as they were. The lowest of those became MoOCl2* + Cl*, 0.23 eV below the given state, which may be short-lived.", "On PET-MAD 60 of 64 starts of MoOCl3* on the clean face broke up, so it may split as it lands. Its state is only the lowest that stayed whole."]}, "run_times": ["a search for a fragment's layers with the learned potential PET-MAD (89 atoms): 1,412 s on 16 vCPUs (AMD EPYC).", "anneals by molecular dynamics, and relaxations with a learned potential, and not DFT (76 atoms): 113 s on one shared H100.", "relaxations with a learned potential, and not DFT (76 atoms): 1 s on one shared H100.", "rev-vdW-DF2 relaxation of a slab in our DFT code, 5 runs (76 atoms): 47 to 138 s each on 16 vCPUs (AMD EPYC, Intel Xeon).", "rev-vdW-DF2 single point on a slab in our DFT code, with a search for lower electronic states, 4 runs (76 to 83 atoms): 39 to 444 s each on 16 vCPUs (AMD EPYC).", "a search for a fragment's poses with the learned potential PET-MAD (82 atoms): 1,279 s on 16 vCPUs (Intel Xeon).", "a search for a step's saddles with the learned potential PET-MAD (83 atoms): 2,296 s on 16 vCPUs (Intel Xeon).", "rev-vdW-DF2 search for a saddle and its ends in our DFT code, with the learned potential PET-MAD choosing the steps (83 atoms): 2,365 s on 16 vCPUs (AMD EPYC).", "r²SCAN+rVV10 single point on a slab in our DFT code, with a search for lower electronic states, 2 runs (76 to 83 atoms): 149 to 546 s each on 16 vCPUs (AMD EPYC).", "optB88-vdW single point on a slab in our DFT code, with a search for lower electronic states, 2 runs (76 to 83 atoms): 47 to 338 s each on 16 vCPUs (AMD EPYC).", "RPBE single point on a slab in our DFT code, with a search for lower electronic states, 2 runs (76 to 83 atoms): 33 to 591 s each on 16 vCPUs (AMD EPYC).", "rev-vdW-DF2 force constants of an adsorbate by finite differences in our DFT code, 2 runs (83 atoms): 929 to 1,979 s each on 16 vCPUs (Intel Xeon)."]}